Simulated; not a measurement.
{"formula": "Sr2PdAg3Sn4", "space_group": "P-4m2", "property": "Bader charges", "method": {"name": "r²SCAN, with Bader's analysis of the density", "program": "our DFT code", "known_error": "In our tests on over 100 crystals, our DFT code's and VASP's mean charges of an element differed by 0.01 e in the median, and by about 0.3 e at most, in perchlorates, where our DFT code's match a calculation with all the electrons."}, "notes": ["Sites are numbered by element in the order of the structure's list, and are given only where an element's atoms differ by 0.05 e or more.", "A Bader charge is not an oxidation state: in a salt it's usually smaller, and in an alloy it also counts how the atoms share the space.", "Our own script averages the atoms' charges, and gives any maximum of the density on a bond between two like atoms of a non-metal or metalloid to those atoms.", "Electrons between the atoms, as in an electride, count as an atom's unless the density has a maximum there.", "The values leave out spin–orbit coupling."], "structure": {"cell": {"a": 4.693, "c": 11.363}, "sites": [["Sr", "2g", 0, 0.5, 0.239], ["Pd", "1a", 0, 0, 0], ["Ag", "1b", 0.5, 0.5, 0], ["Ag", "2g", 0, 0.5, 0.6414], ["Sn", "1c", 0.5, 0.5, 0.5], ["Sn", "1d", 0, 0, 0.5], ["Sn", "2g", 0, 0.5, 0.8802]], "relaxed_in": "r²SCAN", "starting_structure": "a calculated one from the Alexandria database"}, "values": {"mean_charges_e": {"Sr": 1.43, "Pd": -0.78, "Ag": -0.58, "Sn": -0.09}, "charges_of_unlike_sites_e": {"Ag1": -0.48, "Ag2": -0.63}, "mean_basin_volumes_Å3": {"Sr": 20.7, "Pd": 24.4, "Ag": 24.7, "Sn": 27.6}}, "ground_state": {"method": "r²SCAN", "program": "our DFT code", "energy_above_hull_meV_per_atom": 38, "magnetic_order": "none"}, "run_times": {"this_property": ["Our DFT code, r²SCAN single point with Bader charges (10 atoms, 384 k-points): 51 s on 4 vCPUs (AMD EPYC)."]}}